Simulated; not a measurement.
{"formula": "Nb3N2", "space_group": "R-3c", "property": "orbital make-up of the electronic states", "method": {"name": "r²SCAN, with Löwdin's projections of the states", "program": "our DFT code", "known_error": "In our tests on 61 crystals, our DFT code and VASP agreed within 0.05 eV on a centre and 1 point on a share nine times in ten, but another choice of orbitals often changes a share by 10 to 60% of itself, and typically moves a centre by 0.1 eV, or by 0.3 for an early metal's d and 0.7 for a metal's p."}, "notes": ["Our DFT code projects the states on free atoms' orbitals, made orthogonal by Löwdin's method, and our own script averages over energy, so counts and shares are approximate.", "A shell's centre is the mean energy of the middle 80% of its filled states, over all its element's atoms, and its marks are the means around their 10% and 90% points. Its count includes its share of the bonds, so a formally empty shell has one too.", "What a shell has below the lowest energy that is counted, as in the 2s bands of N, O and F, is left out, so its count can be short.", "Energies are from the Fermi level, and states are counted down to −12 eV. A shell may have gaps between its marks, so its centre is a mean and needn't be a level. Weight in a distant band can pull a mark far out, and the centre too.", "Densities of states are of both spins, and are converged to about 5%, except beside narrow peaks and in dips. Those at the Fermi level are averaged over about 0.1 eV, so beside a steep edge they take in its tail.", "The rest of the states lies in shells that aren't named, such as most elements' outer s, or in no orbital, as between the atoms. Most metals' empty p shells aren't projected on, so their neighbours' counts and shares take in part of that weight."], "values": {"filled_shells": {"Nb 4d": {"electrons_per_atom": 3.8, "centre_eV": -3.43, "lower_mark_eV": -7.1, "upper_mark_eV": -0.8}, "N 2p": {"electrons_per_atom": 4.0, "centre_eV": -6.25, "lower_mark_eV": -7.7, "upper_mark_eV": -4.0}}, "states_at_the_fermi_level_per_eV_per_atom": 0.51, "mean_states_per_eV_per_atom_in_ranges_from_the_fermi_level": {"−1.5 to 0 eV": 0.37, "−0.3 to 0 eV": 0.39, "0 to 0.3 eV": 0.54, "0 to 1.5 eV": 0.53}, "shares_at_the_fermi_level_percent": {"Nb 4d": 88, "N 2p": 8, "the rest": 4}, "states_at_the_fermi_level_per_eV_per_atom_of_its_element": {"Nb 4d": 0.74, "N 2p": 0.1}}, "structure": {"cell": {"a": 5.259, "c": 15.57}, "sites": [["Nb", "18e", 0.3263, 0, 0.25], ["N", "12c", 0, 0, 0.1605]], "relaxed_in": "r²SCAN", "starting_structure": "a calculated one from the Alexandria database"}, "ground_state": {"method": "r²SCAN", "program": "our DFT code", "energy_above_hull_meV_per_atom": 34, "magnetic_order": "none"}, "notes_on_the_results": {"notes": ["Within 1.5 eV of the Fermi level the density of states, per eV and atom and averaged over about 0.1 eV, is highest (0.66) at −1.15 eV. Within 1.5 eV of the Fermi level it is lowest (0.16) at −0.55 eV."]}, "run_times": {"this_property": ["Our DFT code, r²SCAN single point with density of states (10 atoms, 8×8×8 k-mesh, 15×15×15 k-mesh for the density of states): 15 s on 16 vCPUs (AMD EPYC)."]}}